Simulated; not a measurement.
{"formula": "Y2Fe14B", "space_group": "P4_2/mnm", "property": "relaxed structure and ground state", "method": {"name": "BLYP", "program": "dft", "in_general": "The crystal is relaxed with density functional theory in a plane-wave PAW code, using BLYP, a GGA functional, with spin. DFT starts from a learned potential's guess (PET-MAD or PET-OMat) where that lies near the starting structure, and from the starting structure too where the guess goes far. A few collinear magnetic orders are tried wherever a moment survives, and the relaxation keeps the starting symmetry unless such an order lowers it. All this is at 0 K, for perfectly ordered crystals, without zero-point energy, spin–orbit coupling, a Hubbard U or long-range dispersion forces."}, "values": {"volume_Å3_per_atom": 13.8, "density_g_per_cm3": 6.87, "formation_energy_eV_per_atom": -0.135, "band_gap_eV": 0.0, "magnetic_order": "ferromagnetic", "net_spin_moment_μB_per_formula_unit": 30.88, "largest_atomic_spin_moment_μB": 2.71}, "structure": {"cell": {"a": 8.828, "c": 12.045}, "sites": [["Y", "4f", 0.1434, 0.1434, 0], ["Y", "4g", 0.2654, 0.7346, 0], ["Fe", "4c", 0, 0.5, 0], ["Fe", "4e", 0, 0, 0.3848], ["Fe", "8j", 0.1831, 0.1831, 0.2539], ["Fe", "8j", 0.4034, 0.4034, 0.3], ["Fe", "16k", 0.0371, 0.6418, 0.1745], ["Fe", "16k", 0.0661, 0.7246, 0.3737], ["B", "4f", 0.3747, 0.3747, 0]], "relaxed_in": "BLYP", "starting_structure": "a measured one from the Crystallography Open Database", "before_relaxation": {"space_group": "P4_2/mnm", "cell": {"a": 8.758, "c": 12.005}, "sites": [["Y", "4f", 0.143, 0.143, 0], ["Y", "4g", 0.27, 0.73, 0], ["Fe", "4c", 0, 0.5, 0], ["Fe", "4e", 0, 0, 0.385], ["Fe", "8j", 0.182, 0.182, 0.254], ["Fe", "8j", 0.402, 0.402, 0.295], ["Fe", "16k", 0.037, 0.64, 0.176], ["Fe", "16k", 0.067, 0.724, 0.372], ["B", "4f", 0.377, 0.377, 0]]}}, "measured": ["Measured at an unlisted temperature: a = 8.758 Å and c = 12.005 Å (Journal of the Less Common Metals, 1987; COD 1008997). The relaxed volume is 1.9% larger. In the measured cell, the relaxed fractional coordinates put every atom within 0.07 Å of its measured place."], "notes_on_the_results": {"notes": ["Relaxed Y₂Fe₁₄B: space group P4_2/mnm, 68 atoms in the primitive cell, 13.80 Å³ per atom, 6.87 g/cm³", "Neighbours: Y1 has 1 B at 2.89 Å, 16 Fe at 3.07 to 3.39 Å and 3 Y (1 at 3.58 and 2 at 3.77 Å). Y2 has 16 Fe at 3.03 to 3.24 Å, 2 B at 3.32 Å and 2 Y at 3.77 Å. Fe1 has 8 Fe (4 at 2.47 and 4 at 2.57 Å) and 4 Y (2 at 3.13 and 2 at 3.39 Å). Fe2 has 2 B at 2.09 Å (97° apart), 9 Fe at 2.50 to 2.78 Å and 2 Y at 3.24 Å. Fe3 has 12 Fe at 2.64 to 2.80 Å and 2 Y at 3.03 and 3.10 Å. Fe4 has 9 Fe at 2.39 to 2.80 Å and 3 Y (1 at 3.20 and 2 at 3.23 Å). Fe5 has 10 Fe at 2.39 to 2.66 Å and 2 Y at 3.03 and 3.25 Å [icosahedron]. Fe6 has 1 B at 2.08 Å, 10 Fe at 2.47 to 3.04 Å and 2 Y at 3.07 and 3.08 Å. B has 6 Fe (4 at 2.08 and 2 at 2.09 Å) and 3 Y (1 at 2.89 and 2 at 3.32 Å).", "Formation energy: −0.135 eV per atom, from hcp Y (space group P6_3/mmc), ferromagnetic bcc Fe (space group Im-3m) and α-rhombohedral B (space group R-3m).", "Magnetism: ferromagnetic, with a net moment of 30.88 μB per formula unit (μ₀M = 1.534 T). The moments within atomic spheres, whose radii are about 0.4 of each atom's shortest bond and so grow with it, are Y1 −0.21, Y2 −0.22, Fe1 2.35, Fe2 2.03, Fe3 2.71, Fe4 2.21, Fe5 2.32, Fe6 2.16, B −0.17 μB.", "This is the lowest state found from 29 collinear starts. On the structure relaxed from parallel spins, rougher runs with fewer k-points give the states these energies in meV per Fe, by the share of pairs that are opposed: parallel, 0; none of Fe4–Fe5 at 2.39 Å, half of Fe1–Fe5 at 2.47 Å and none of Fe5–Fe6 at 2.52 Å, +36; all of Fe4–Fe5 at 2.39 Å, none of Fe1–Fe5 at 2.47 Å and none of Fe5–Fe6 at 2.52 Å, +94. With each relaxed and with the full k-points, the best other state lies 34 meV per Fe higher. The list leaves out further states, from +96 up.", "Band gap (BLYP): none, so it is a metal. The density of states at the Fermi level, averaged over about 0.1 eV, is 0.63 per eV per atom. Its spin polarisation is 26%, in favour of the minority spin."]}, "run_times": {"this_calculation": ["The learned potential PET-OMat, first guess at the structure, which DFT may not use (68 atoms): 11 s on 4 vCPUs (AMD EPYC).", "BLYP single point, 20 runs (68 atoms): from 36 s to 3.3 min (both of those: 36 k-points, spin-polarised, light settings) on 16 vCPUs, summing to 27 min.", "BLYP relaxation, 4 runs (68 atoms, spin-polarised): from 2.3 min (75 k-points, 7 steps) to 7.4 min (54 k-points, 6 steps) on 16 vCPUs (AMD EPYC), summing to 16 min.", "BLYP single point, with its SCF unconverged, 10 runs (spin-polarised, light settings): from 7.9 min (68 atoms, 36 k-points) to 2.8 h (136 atoms, 18 k-points) on 16 vCPUs, summing to 5.3 h.", "BLYP single point, 11 runs (spin-polarised, light settings): from 9.7 min (68 atoms, 36 k-points) to 2.5 h (136 atoms, 18 k-points) on 32 vCPUs, summing to 5.8 h.", "BLYP single point (68 atoms, 36 k-points, spin-polarised, light settings): 3.8 min on 16 vCPUs (AMD EPYC).", "BLYP single point with band energies (68 atoms, 96 k-points, bands at 45 k-points, spin-polarised): 3.8 min on 16 vCPUs (AMD EPYC).", "Together these used 284 vCPU-hours."]}}